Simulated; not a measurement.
{"formula": "Pd", "space_group": "Fm-3m", "property": "sound speeds, the Debye temperature, and rough estimates of the thermal conductivity", "method": {"name": "Christoffel's equation for sound, starting from the crystal as relaxed in revTPSS", "program": "VASP 6.6.1", "run_in": "revTPSS", "by_quantity": ["Debye temperature, longitudinal speed of sound, transverse speed of sound: revTPSS, from the elastic constants"], "in_general": "The elastic constants, from strained cells in the ground state's own method, give the speeds and the Debye temperature. Cahill's model gives the conductivity of a glass, and Slack's formula a rough one for the crystal, with no scattering calculated and the anharmonicity guessed from Poisson's ratio. In our test on 51 measured crystals, with r²SCAN's elastic constants, Slack's was typically off by a factor of 2.6, either way. The ground state's own program gives the stresses. Our own scripts fit the elastic constants to them, and apply the published formulas."}, "structure": {"cell": {"a": 3.879}, "sites": [["Pd", "4a", 0, 0, 0]], "relaxed_in": "revTPSS", "starting_structure": "a measured one from the Crystallography Open Database"}, "values": {"longitudinal_sound_speed_of_a_polycrystal_in_km/s": 4.81, "shear_sound_speed_of_a_polycrystal_in_km/s": 2.19, "Debye_mean_of_the_sound_speeds_in_km/s": 2.42, "highest_sound_speed_in_any_direction_in_km/s": 5.18, "lowest_sound_speed_in_any_direction_in_km/s": 1.55, "acoustic_impedance_of_a_polycrystal_in_MRayl": 58.2, "Debye_temperature_from_the_elastic_constants_in_K": 295, "least_lattice_thermal_conductivity_at_300_K_by_Cahill's_model_in_W/(m_K)": 0.78, "lattice_thermal_conductivity_at_300_K_by_Slack's_formula_in_W/(m_K)": null}, "notes_on_the_results": {"notes": ["Sound, from the elastic constants by VASP's revTPSS: in a polycrystal 4.81 km/s lengthwise and 2.19 in shear, from a bulk modulus of 203 GPa, a shear modulus of 58.1 GPa and a density of 12.11 g/cm³. Its acoustic impedance is 58.2 MRayl.", "The three waves' speeds in km/s are 4.47, 2.75 and 2.75 along a. Over all directions they range from 1.55 to 5.18.", "Debye temperature: 295 K, from a mean speed of 2.42 km/s, which is over the single crystal's directions and weights the slowest waves most.", "Cahill's model gives 0.78 W/(m K) at 300 K for the conductivity that its lattice would have as a glass, which is roughly the least that it could have.", "In revTPSS it is a metal, whose electrons carry and scatter heat, so Slack's estimate is left out."]}, "run_times": {"this_calculation": ["The learned potential PET-OMat, finite-difference Hessian to precondition DFT's relaxation, 3 runs (1 atom): 1 s each on 4 vCPUs (AMD EPYC), summing to 3 s.", "VASP, revTPSS relaxation in a fixed cell for the elastic constants (1 atom, 30×30×30 k-mesh, spin-polarised, 1 step): 5.5 min on 32 vCPUs (Intel Xeon).", "VASP, revTPSS relaxation in a fixed cell for the elastic constants, 2 runs (1 atom, 30×30×30 k-mesh, spin-polarised, 1 step): 69 s to 7.6 min each on 16 vCPUs (AMD EPYC).", "Together these used 5.3 vCPU-hours."]}}